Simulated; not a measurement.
{"formula": "NbO2", "space_group": "C2", "property": "lattice thermal conductivity", "of": {"temperature_K": 300}, "method": {"name": "the phonons' Boltzmann equation with three-phonon, four-phonon and isotope scattering but none by electrons, and wave-like tunnelling between branches, on forces from r²SCAN", "program": "The DFT code, phono3py 4.13 and FourPhonon 1.3, with our own scripts for the force constants", "known_error": "In our test on six metals, against the lattice's part in published calculations that have the electrons' scattering, three came within 15% and three were about 2 to 4 times too high, and four carbides and nitrides that we checked for their high values were 4 to 9 times too high."}, "notes": ["The conductivity is a mean over directions, for the perfect lattice as it is at 0 K, whether or not that survives to this temperature.", "The force constants were fitted to the forces in 158 randomly displaced supercells, without the long-range forces of Born charges, which need a gap.", "In r²SCAN the crystal has no gap, or one of under 0.1 eV. Heat that electrons carry, which is most of a good metal's, is left out, and so is their scattering of phonons. In our test, InAs, InSb and black phosphorus, whose calculated gaps are under 0.1 eV, came within 13% of their measured conductivities. Cu, TiC and θ-TaN came within 15% of the lattice's part in published calculations that have that scattering, but W was 4 times as high. Al was about 2 to 3.5 times as high as published even without it. TiN, HfN, TaC and NbC, which were checked for their high values, were 4 to 9 times as high as published lattice parts.", "The strongest bonds set the cubic forces' share, which says little of a loosely held atom.", "The carriers' medians are weighted by the heat that each mode carries, and that of the free path needn't be the product of the other two. These medians follow whichever modes still carry the heat, so more scattering can raise them.", "Branches are counted from the lowest at each wavevector.", "The phonons' mesh has 1,170 wavevectors, and a listed mode's share of the heat is that of all its equivalent wavevectors together. The modes nearest Γ also stand for the longer waves that the mesh misses, so their shares, and those of the lowest frequencies, depend on the mesh.", "Tunnelling between branches is in the conductivity, and is left out of the shares of the heat and of the medians.", "An element's sites are numbered in the order in which the structure lists them.", "The heat capacity and the diffusivity too are the vibrations' alone.", "The supercells' electrons are smeared by 0.2 eV, which weakens any anomaly that comes from the Fermi surface.", "Wavevectors q are in the reciprocal axes of the conventional cell."], "values": {"conductivity_W_per_m_K": 6.1, "conductivity_by_axis_W_per_m_K": {"a": 6.1, "b": 6.6, "c": 5.2}, "principal_conductivities_W_per_m_K": [5.1, 6.6, 6.7], "isotopically_pure_conductivity_W_per_m_K": 6.1, "conductivity_in_100_nm_grains_W_per_m_K": 4.1, "conductivity_by_axis_within_one_100_nm_grain_W_per_m_K": {"a": 4.0, "b": 4.5, "c": 3.4}, "frequency_below_which_heat_is_carried_in_100_nm_grains_cm-1": {"50%": 88, "90%": 243}, "percent_of_heat_by_the_lowest_three_branches_in_100_nm_grains": 72, "lattice_thermal_diffusivity_mm2_per_s": 2.5, "isochoric_heat_capacity_MJ_per_m3_K": 2.47, "heat_carriers": {"median_free_path_nm": 28, "median_speed_km_per_s": 3.0, "median_lifetime_ps": 8.3, "percent_of_heat_capacity_that_carries_half_the_heat": 0.89}, "frequency_below_which_heat_is_carried_cm-1": {"50%": 63, "90%": 213}, "percent_of_heat_by_frequency_cm-1": {"0 to 50": 39, "50 to 100": 30, "100 to 150": 13, "150 to 200": 6, "200 to 250": 5, "250 to 300": 2, "over 300": 5}, "percent_of_heat_by_branch": {"1": 26, "2": 33, "3": 22, "4": 2, "5": 2, "6": 3, "7 to 27": 13}, "modes_that_carry_the_most_heat": [{"branch": 2, "at": "q = (0, 1/13, 0)", "equivalent_wavevectors": 2, "frequency_cm-1": 22, "speed_km_per_s": 3.3, "lifetime_ps": 220, "percent_of_heat": 4.5}, {"branch": 1, "at": "q = (1/5, 0, −1/9)", "equivalent_wavevectors": 2, "frequency_cm-1": 23, "speed_km_per_s": 2.9, "lifetime_ps": 190, "percent_of_heat": 3.4}, {"branch": 3, "at": "q = (0, 0, 1/9)", "equivalent_wavevectors": 2, "frequency_cm-1": 42, "speed_km_per_s": 6.9, "lifetime_ps": 40, "percent_of_heat": 3.1}, {"branch": 1, "at": "q = (0, 1/13, 0)", "equivalent_wavevectors": 2, "frequency_cm-1": 19, "speed_km_per_s": 3.0, "lifetime_ps": 170, "percent_of_heat": 2.9}, {"branch": 2, "at": "q = (1/5, 0, −1/9)", "equivalent_wavevectors": 2, "frequency_cm-1": 26, "speed_km_per_s": 3.5, "lifetime_ps": 84, "percent_of_heat": 2.1}, {"branch": 1, "at": "q = (1/5, 0, 0)", "equivalent_wavevectors": 2, "frequency_cm-1": 23, "speed_km_per_s": 3.0, "lifetime_ps": 110, "percent_of_heat": 2.1}, {"branch": 1, "at": "q = (0, 0, 1/9)", "equivalent_wavevectors": 2, "frequency_cm-1": 18, "speed_km_per_s": 2.9, "lifetime_ps": 130, "percent_of_heat": 1.8}, {"branch": 2, "at": "q = (1/5, 1/13, −1/9)", "equivalent_wavevectors": 4, "frequency_cm-1": 33, "speed_km_per_s": 3.2, "lifetime_ps": 45, "percent_of_heat": 1.6}], "heat_capacity_weighted_anharmonic_linewidth_percent_of_frequency": 1.9, "cubic_forces_at_classical_thermal_displacements_percent_of_harmonic": 16, "four_phonon_percent_of_heat_carrying_phonons_scattering": 4, "tunnelling_percent_of_conductivity": 4}, "measured": ["Measured on NbO2 (I41/a): thermal conductivity 2.9 W/(m K) (film, 52 nm, along c, 295 K, time-domain thermoreflectance).", "Measured on NbO2 (I41/a): thermal conductivity 3 W/(m K) (film, 68 nm, in the basal plane, 295 K, time-domain thermoreflectance)."], "structure": {"cell": {"a": 9.511, "b": 3.938, "c": 6.744, "beta": 113.32}, "sites": [["Nb", "2a", 0, 0, 0], ["Nb", "4c", 0.1504, 0.2197, 0.5825], ["O", "4c", 0.0099, 0.2151, 0.7488], ["O", "4c", 0.168, 0.732, 0.1121], ["O", "4c", 0.173, 0.7206, 0.555]], "relaxed_in": "r²SCAN", "starting_structure": "a calculated one from the Alexandria database"}, "ground_state": {"method": "r²SCAN", "program": "dft", "energy_above_hull_meV_per_atom": 102, "magnetic_order": "none"}, "notes_on_the_results": {"notes": ["The direction of the lowest principal value lies 13° from c.", "The conductivity would be 5% higher without four-phonon scattering, and 1% lower in the relaxation-time approximation.", "Our own correction for the longest sound waves, which phono3py's mesh samples poorly, gives 14% of the conductivity.", "The grains' walls are taken to scatter every phonon. The conductivity in grains includes 0.23 W/(m K) of tunnelling, which was calculated again with the walls' scattering added to the modes' widths. The values by axis within one grain include tunnelling.", "Tunnelling isn't calculated again for the mean values without four-phonon scattering and with one isotope of each element, but is held at 0.23 W/(m K).", "By the fitted force constants, the lowest optical mode at Γ is 136 cm⁻¹, moving the atoms mostly along b, with 86% of its kinetic energy on Nb (50% on Nb1 and 36% on Nb2) and 14% on O; and the lowest mode of the waves that double the cell, at q = (1/2, 1/2, 1/2), is 50 cm⁻¹, moving the atoms mostly along b, with 70% of its kinetic energy on Nb (59% on Nb1 and 12% on Nb2) and 30% on O (21% on O2). A mode can be low because its atoms are heavy, so these shares needn't show which atom is held most loosely. But a separate calculation by frozen waves gave 38 cm⁻¹ for the lowest mode of the waves that double the cell. So at least one of the two calculations is off there, and the conductivity may be too.", "A separate calculation of its harmonic spectrum, by frozen waves, found no imaginary mode at its own wavevectors.", "The remaining notes are on the crystal's structure and ground state.", "The crystal lies 102 meV per atom above another structure of this formula, one from the Materials Project in space group I4_1/a."]}, "run_times": {"this_property": ["Drawing of randomly displaced supercells: 2 s on 4 vCPUs (AMD EPYC).", "r²SCAN single point, 162 runs: from 9 s (27 atoms, 60 k-points) to 49 s (45 atoms, 80 k-points) on 16 vCPUs, summing to 55 min.", "phono3py and FourPhonon, phonon Boltzmann transport with three-phonon scattering and randomly sampled four-phonon processes, after a fit of force constants to given forces (9 atoms, 1,170 three-phonon q-points): 19 min on 16 vCPUs (AMD EPYC).", "Together these used 20 vCPU-hours."]}}